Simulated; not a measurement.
{"material": "amorphous Pb₄₆W₄₀Te₁₄ oxide", "nominal_atomic_percent": {"O": 65.99, "Pb": 15.65, "Te": 4.76, "W": 13.61}, "how_its_cells_were_made": "The learned potential PET-MAD-S 1.6 cooled 6 melts of about 102 atoms (starting temperature 3900 to 4300 K) at 85 to 94 K/ps, with its pressure corrected to DFT's, to 45% of their starting temperature, and then to 300 K in a few ps. VASP, in r²SCAN+rVV10 without spin, then relaxed each glass's atoms and volume at 0 K. Springs kept the hot anions from pairing. So fast a quench leaves more disorder than a real glass has, and the composition may really crystallise or unmix.", "cells": 5, "density": {"method": "The volume that VASP's r²SCAN+rVV10 gave after the learned potential's quench.", "known_error": "It was 4% from the measured density (root mean square) in 45 oxide glasses and dense films.", "caution": "Some of these results are doubtful; see the notes after them.", "g_per_cm3": 7.14, "notes_on_the_results": {"caution": ["In cell 3, 8.2% of the volume lies over 2.2 Å from any atom, where another cell of this glass has 1%. Such holes can put the density, the conductivity and the dielectric constants far under a dense film's."]}}, "thermal_conductivity": {"method": "Calculated by the harmonic theory of Allen and Feldman, in r²SCAN+rVV10 without spin, by our plane-wave PAW DFT code. That relaxed each cell's atoms again at its volume, to 0.003 eV/Å, and found its force constants by perturbation theory, at 500 eV and Γ. They were interpolated to 4×4×4 wavevectors, with the long-ranged forces of the Born charges. A mode's diffusivity sums its couplings to the others by the heat flux, and we gave that sum's delta function a Gaussian's standard deviation of 0.78 to 0.88 meV, which is four spacings of the lower half of the modes. The modes have Bose–Einstein statistics, and the structure is frozen at every temperature. Anharmonicity, the long free paths of sound waves, any electrons' heat and a film's interfaces are left out.", "known_error": "It usually reads low, and it failed its check on films. For about 55 bulk oxide glasses at room temperature, it gave a median 0.8 of the measured value, and 0.65 to 1.1 for eight in ten. About a quarter of those were measured as diffusivities, which we multiplied by our own heat capacities. For 19 oxide and nitride films the median was 0.8 too, but that range was 0.5 to 1.6, and it predicted the changes between one laboratory's films no better than assuming none. In–Zn and In–Ga–Zn oxides read 0.45 to 0.75, and no oxide of Hf or Zr could be checked. Other temperatures are nearly unchecked, and the cold values can be much lower still, as Si₃N₄'s was at 100 K.", "numerical_tests": "In tests on three to fourteen oxide cells each, other k-points, a higher cutoff or HSE06 moved the value at 300 K by under 2%. Twice the atoms moved Al₂O₃'s by 2%, and SiO₂'s by −1 ± 8%. VASP's force constants, with our own sum, agreed within 3% in two cells.", "cautions": ["Some of these results are doubtful; see the notes after them."], "at_300_k_w_per_m_k": 0.373, "its_standard_error_over_the_cells": 0.02, "by_cell_at_300_k_w_per_m_k": {"1": 0.415, "2": 0.383, "3": 0.296, "4": 0.386, "5": 0.386}, "thermal_diffusivity_at_300_k_mm2_per_s": 0.198, "by_temperature_w_per_m_k": {"100 K": 0.239, "150 K": 0.291, "200 K": 0.326, "250 K": 0.353, "300 K": 0.373, "400 K": 0.401, "500 K": 0.417, "600 K": 0.427}, "notes_on_the_results": {"cautions": ["In cells 3 and 4, some interpolated modes away from Γ are imaginary, and are left out."]}}, "minimum_thermal_conductivity": {"method": "Cahill and Pohl's formula, for comparison, with the speeds of sound from Voigt's averages of VASP's r²SCAN+rVV10 elastic constants. For those a learned potential proposed how the ions follow a strain.", "known_error": "For about 75 oxides and nitrides, the value at 300 K was a median 1.0 times the measured one, and 0.7 to 1.6 for eight in ten. Such cells' Young's moduli average about a fifth under the measured ones, so the speeds are probably a tenth low.", "longitudinal_and_transverse_speeds_km_per_s": [2.47, 1.33], "at_300_k_w_per_m_k": 0.42, "at_high_temperature_w_per_m_k": 0.43}, "thermodynamics": {"method": "Our harmonic sums over the same r²SCAN+rVV10 modes of our DFT code, at constant volume.", "known_error": "They weren't checked against measurements. They leave out anharmonicity, expansion, the glass transition and the configurational entropy.", "heat_capacity_j_per_g_k": {"100 K": 0.148, "150 K": 0.191, "200 K": 0.222, "250 K": 0.245, "300 K": 0.263, "400 K": 0.287, "500 K": 0.302, "600 K": 0.311}, "vibrational_entropy_at_300_k_j_per_k_and_mole_of_atoms": 27.6, "zero_point_energy_mev_per_atom": 61.2}, "vibrations": {"method": "Our sums over the same harmonic r²SCAN+rVV10 modes and Allen–Feldman diffusivities of our DFT code, with the cells pooled. A participation ratio is 1 where all atoms share a mode's energy equally.", "known_error": "They weren't checked against measurements. In four cells of various glasses, VASP's wavenumbers agreed within about 5 cm⁻¹ (root mean square). So small a cell describes the lowest band poorly, and overstates a localised mode's participation ratio.", "columns": ["per cent of the modes", "their mean diffusivity in mm²/s", "per cent of the conductivity at 300 K", "their mean participation ratio at Γ", "per cent of the infrared intensity at Γ, by the Born charges of every cell"], "by_wavenumber_per_cm": {"0 to 50": [9.3, 0.349, 20.9, 0.22, 0.6], "50 to 100": [15.3, 0.221, 21.6, 0.26, 3.6], "100 to 150": [10.5, 0.183, 12.1, 0.33, 3.5], "150 to 200": [8.0, 0.172, 8.4, 0.34, 2.5], "200 to 250": [6.2, 0.152, 5.5, 0.29, 3.0], "250 to 300": [6.5, 0.173, 6.3, 0.27, 5.7], "300 to 350": [8.2, 0.189, 8.2, 0.28, 6.7], "350 to 400": [7.0, 0.173, 6.1, 0.25, 4.0], "400 to 450": [4.1, 0.109, 2.1, 0.15, 2.4], "450 to 500": [1.8, 0.053, 0.4, 0.06, 2.0], "500 to 550": [0.9, 0.031, 0.1, 0.04, 2.1], "550 to 600": [1.1, 0.068, 0.2, 0.05, 4.0], "600 to 650": [1.9, 0.148, 0.9, 0.07, 8.9], "650 to 700": [2.7, 0.167, 1.3, 0.1, 9.5], "700 to 750": [3.1, 0.152, 1.2, 0.12, 13.4], "750 to 800": [4.1, 0.201, 1.9, 0.16, 13.9], "800 to 850": [3.5, 0.277, 2.0, 0.17, 9.7], "850 to 900": [1.9, 0.213, 0.7, 0.14, 2.3], "900 to 950": [3.1, 0.032, 0.2, 0.07, 1.7], "950 to 1000": [0.9, 0.02, 0.0, 0.06, 0.5]}}, "dielectric_response": {"method": "Perturbation theory in r²SCAN+rVV10 by our DFT code, on a shifted 2×2×2 mesh, with the ions' part from the harmonic modes at Γ. One soft mode can dominate that part in a cell, so these are medians over every cell.", "known_error": "These weren't themselves checked against measurements. In 356 oxide cells both constants were a median 2% above those of a method in VASP, whose static constant erred by about 25% against measured oxides. That one was 1.6 to 1.8 times too high for five of nine films with much La or Zr, and only 0.4 to 0.6 of the four highest measured constants, those of Nb₂O₅, SrTa₂O₆, LaLuO₃ and a bismuth borate.", "electronic_dielectric_constant": 4.08, "static_dielectric_constant": 19.4, "mean_born_charges_e": {"O": -2.08, "Pb": 3.33, "Te": 3.75, "W": 4.94}}, "notes_on_the_results": {"remarks": ["One melt gave no relaxation. The relaxation stalled."]}, "run_times": ["r²SCAN+rVV10 relaxation, perturbation theory with a field and Allen–Feldman sums in our DFT code, 5 runs (97 to 103 atoms): 751 to 1,046 s each on 16 vCPUs (AMD EPYC)."]}